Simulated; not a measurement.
{"formula": "Ca2B6O11", "space_group": "P2_1/c", "property": "point defect", "of": {"defect": "V on Ca's site", "site_is_one_of": [["Ca", "4e", 0.0251, 0.0085, 0.2814], ["Ca", "4e", 0.4157, 0.1615, 0.6406]]}, "method": {"name": "HSE06 supercell at one k-point, with the atoms held where r²SCAN left them after a search in PBEsol, and corrected for its size", "program": "VASP 6.6.1, with our DFT code for the band gap and the permittivities, and pydefect 0.10.1 for the correction", "known_error": "Twelve levels of V to Ni in five semiconductors, none an oxide or halide, lay 0.2 eV too near the valence band on average and up to 0.75."}, "notes": ["Charges from +3 to −3 were calculated, in a supercell of 76 atoms whose images lie 8.6 Å apart. There, at one mean-value k-point, away from Γ, VASP relaxed 46 defect structures with PBEsol, and then, with r²SCAN, the best at each charge that the defect held. A relaxation stops, often at its first step in the second functional, once it is predicted to gain under 4 meV more in the first or 8 meV in the second, and that gain is counted. One that runs out of steps may have up to 50 meV left. The size correction (after Kumagai and Oba) uses a static permittivity of 6.6 to 7.3 by axis.", "Only the nearest neighbours are listed, so longer bonds may be left out.", "The remaining notes are on the crystal's structure and ground state.", "The gap in r²SCAN is typically 20 to 30% too narrow, by our tests."], "caution": "Some of these results are doubtful; see the notes after them.", "values": {"host_band_gap_eV": 7.52, "stable_charges": [2, 1, 0, -2, -3], "transition_levels": [{"charges": "+2/+1", "above_valence_band_eV": 0.12, "below_conduction_band_eV": 7.4}, {"charges": "+1/0", "above_valence_band_eV": 2.41, "below_conduction_band_eV": 5.12}, {"charges": "0/-2", "above_valence_band_eV": 5.91, "below_conduction_band_eV": 1.61}, {"charges": "-2/-3", "above_valence_band_eV": 6.97, "below_conduction_band_eV": 0.55}]}, "structure": {"cell": {"a": 8.568, "b": 10.724, "c": 8.631, "beta": 111.31}, "sites": [["Ca", "4e", 0.0251, 0.0085, 0.2814], ["Ca", "4e", 0.4157, 0.1615, 0.6406], ["B", "4e", 0.0092, 0.2495, 0.9881], ["B", "4e", 0.196, 0.237, 0.3073], ["B", "4e", 0.24, 0.6157, 0.6212], ["B", "4e", 0.2852, 0.6554, 0.1006], ["B", "4e", 0.287, 0.0635, 0.9599], ["B", "4e", 0.4163, 0.08, 0.267], ["O", "4e", 0.0709, 0.1988, 0.1543], ["O", "4e", 0.0803, 0.6527, 0.6261], ["O", "4e", 0.1142, 0.6351, 0.0287], ["O", "4e", 0.1437, 0.195, 0.4448], ["O", "4e", 0.2199, 0.5506, 0.463], ["O", "4e", 0.2239, 0.1241, 0.8075], ["O", "4e", 0.326, 0.5352, 0.7647], ["O", "4e", 0.3458, 0.7264, 0.6376], ["O", "4e", 0.362, 0.1803, 0.3462], ["O", "4e", 0.3983, 0.5582, 0.1378], ["O", "4e", 0.3997, 0.1189, 0.0959]], "relaxed_in": "r²SCAN", "starting_structure": "a calculated one from the Materials Project"}, "ground_state": {"method": "r²SCAN", "program": "our DFT code", "energy_above_hull_meV_per_atom": 0, "magnetic_order": "none"}, "notes_on_the_results": {"notes": ["VASP then ran HSE06 on seven of the defect's structures and on the perfect cell, with the atoms held. Those are the states that were stable in r²SCAN or might become so, with any other spin that lay lowest in PBEsol but that neither of the two could hold, and the hybrid hasn't tested any other charge. The valence-band top is the perfect cell's highest level, moved by r²SCAN's step from its k-point to the true top, and the gap of 7.5 eV is HSE06's by our DFT code.", "As the Fermi level rises through the gap, the defect's charge goes from +2 to +1, then 0, then −2, then −3. (+2/+1) lies 0.12 eV above the valence-band top and 7.40 eV below the conduction-band bottom. (+1/0) lies 2.41 eV above the valence-band top and 5.12 eV below the conduction-band bottom. (0/−2) lies 5.91 eV above the valence-band top and 1.61 eV below the conduction-band bottom. It takes more than one electron at once (negative U), and there the charge −1 lies 0.31 eV higher. (−2/−3) lies 6.97 eV above the valence-band top and 0.55 eV below the conduction-band bottom.", "Counting from the valence-band top, the study from r²SCAN's energies, in the same gap, has (+3/+2) at 0.23 eV; (+2/+1) at 0.58 eV; (+1/0) at 2.63 eV; (0/−2) at 5.83 eV; (−2/−3) at 6.88 eV.", "At a charge of +2, with one unpaired electron and 85% of the atoms' spin on one V, it has 7 O at 1.67 to 2.56 Å, where Ca had 8 O at 2.34 to 2.61 Å (of which 1 O is now 3.22 Å away), and lies 0.3 Å off the site, and one O atom has moved 0.8 Å towards the defect's site. At a charge of +1, with two unpaired electrons and 96% of the atoms' spin on one V, it has 7 O at 2.09 to 2.47 Å, where Ca had 8 O at 2.34 to 2.61 Å (of which 1 O is now 2.99 Å away). At a charge of 0, with three unpaired electrons and 98% of the atoms' spin on one V, it has 7 O at 2.13 to 2.81 Å, where Ca had 8 O at 2.34 to 2.61 Å (of which 1 O is now 2.80 Å away). At a charge of −2, with three unpaired electrons and 98% of the atoms' spin on one V, it has 7 O at 2.05 to 2.73 Å, where Ca had 8 O at 2.34 to 2.61 Å (of which 1 O is now 2.84 Å away), and 2 B atoms have moved 0.9 Å off their sites. At a charge of −3, with four unpaired electrons and 94% of the atoms' spin on one V, it has 4 O at 2.11 to 2.22 Å, where Ca had 8 O at 2.34 to 2.61 Å (of which 4 O are now 2.98 to 3.78 Å away), and lies 1.1 Å off the site, and 2 B atoms have moved 0.8 to 0.9 Å off their sites.", "At a charge of +3, HSE06 leaves a force of 2.0 eV/Å, net of any in the perfect cell, on an atom of a localised state that misses being stable by 0.38 eV, so that state might gain up to some tenths of an eV by relaxing.", "At a charge of +3 at least one starting structure didn't settle, or rearranged the whole cell, and is left out. It didn't settle on every site, so a lower one may have been missed. Where V has a partly filled d or f shell, its levels are less sure, since its structures and spins come from semilocal functionals, and a hybrid too can misplace such a shell. That near the valence-band top, and at so high a charge, (+2/+1) may not lie in the gap at all, given the error of the correction for the cell's size.", "In the study in r²SCAN, the last hole at a charge of +2 is bound hardly more deeply, if at all, than one that traps itself in the perfect crystal, which gains 0.97 eV with its self-interaction avoided. So it may belong or pass to the host, and that charge may not be stable. In the study in r²SCAN, the last electron at a charge of −2 and −3 is bound hardly more deeply, if at all, than one that traps itself in the perfect crystal, which gains 1.54 eV with its self-interaction avoided. So it may belong or pass to the host, and those charges may not be stable. HSE06 often makes so wide a gap too narrow, by a few tenths of an eV or, in the widest, by over 2 eV, so levels may lie further from one edge or both than is given, and one just inside the true gap may be missed."]}, "run_times": {"this_property": ["Our DFT code, r²SCAN single point (76 atoms, 16 k-points): 23 s on 16 vCPUs (Intel Xeon).", "Our DFT code, HSE06 single point (76 atoms, 8 k-points): 2.4 min on 32 vCPUs (Intel Xeon).", "Our DFT code, r²SCAN single point with band energies (76 atoms, 36 k-points, bands at 4 k-points): 23 s on 16 vCPUs (Intel Xeon).", "Our DFT code, r²SCAN DFPT Γ-point phonons, permittivity and Born charges with their ground state (76 atoms, 16 k-points, further k-points of its own for the field's response): 12 min on 16 vCPUs (Intel Xeon).", "pydefect, finite-size charge corrections, 50 runs: 1 to 4 s each on 4 vCPUs, summing to 1.8 min.", "Its runs, timed or not, include those on the perfect crystal, and the semilocal search for the defect's structures."]}}